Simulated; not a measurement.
{"material": "amorphous SiO₂/largely crystalline HfO₂ with an oxide layer of 50% Gd and 50% Y", "family": "dipole layers between amorphous silica and largely crystalline hafnia", "design": {"dopant": "Y", "codopant": "Gd", "share": 50}, "added_cations_1e14_per_cm2": {"Gd": 3.63, "Y": 3.63}, "method": "Learned potentials made this structure. NEP89 quenched the two films, and PET-MAD relaxed them, and then, with every mass set to 25 u, melted the middle of the stack at 5000 K, held it at 3200 K for 4.5 ps, cooled it to 1400 K in 9 ps and then to 100 K, and relaxed it. r²SCAN in VASP at 420 eV (PAW, Γ point, dipole correction) then relaxed it for up to 12 steps, towards 0.12 eV/Å. Atoms tagged 0 stayed where the potentials put them, and those tagged 2 moved as one body. A threshold shift is the vacuum step of a blank, which is the same stack with a layer of HfO₂, less this stack's. The learned potential is poor for open 4f shells, so it melted Y in place of Gd, and only the DFT relaxation tells the two apart. There Gd is trivalent, with its 4f electrons held in the core, so their levels are left out of the gap. Our DFT code has no PAW file of Eu, Gd or Yb with 4f in the core, so VASP calculated these cells. The undoped ones are our DFT code's.", "check_against_measurements": "This method missed its check: for six elements, differences between mean shifts were 0.32 V off, where 0.25 was allowed and predicting no change gives 0.44. That supports a large change's direction, and not its size. The other quantities are unchecked. Measured with Gd alone, in other stacks: about −0.35 V from a cap of unknown dose, though +0.11 V without the gate's silicon overlayer (Caraveo-Frescas et al., Applied Physics Letters, 2012). Measured with Y alone, in other stacks: −0.14 V for 0.1 nm of its oxide, and −0.22 V for 0.7 nm (Zheng et al., IEEE Transactions on Electron Devices, 2022).", "limits": "There is no silicon channel, gate metal or fixed charge, and the layer was put at the interface by hand. The potentials have no explicit long-range electrostatics. PET-MAD's energies favour large dipoles more than r²SCAN's do, so it probably exaggerates differences between layers. The slab's free faces can set its gap. The melt's height is fixed by an assumed volume for each oxide, which the added thickness mostly repeats.", "note": "This is one small glass. Its step scatters from glass to glass by 0.6 to 1.2 V, depending on the layer, so only the mean of many is a prediction. A state's shares are of its weight inside VASP's PAW spheres, and another division would give other shares.", "zero_of_the_shifts": "The blank only adds HfO₂ to HfO₂, which should shift nothing, yet its vacuum step lies 0.26 ± 0.05 V from that of the stack with no layer, for an unknown cause. So the zero of these shifts is unsure by about that much, and those from the blank were mostly more negative than the measured ones.", "threshold_shift_of_all_cells_V": {"mean": -0.5, "standard_error": 0.072, "cells": 128, "mean_from_the_stack_with_no_layer": -0.236}, "r2SCAN": {"vacuum_step_hafnia_less_silica_eV": -0.086, "slab_gap_eV": 4.14, "highest_filled_state_shares": {"O": 0.95, "Si": 0.0, "Hf": 0.05, "Gd": 0.0, "Y": 0.0}, "lowest_empty_state_shares": {"O": 0.41, "Si": 0.2, "Hf": 0.11, "Gd": 0.21, "Y": 0.07}, "threshold_shift_V": -0.71, "largest_force_left_eV_per_angstrom": 0.164, "dopants": {"Gd": {"effective_coordination_number": 5.14, "oxygen_bond_angstrom": 2.278, "share_of_its_oxygens_on_Si": 0.47, "share_of_its_oxygens_on_Hf": 0.35}, "Y": {"effective_coordination_number": 5.57, "oxygen_bond_angstrom": 2.284, "share_of_its_oxygens_on_Si": 0.38, "share_of_its_oxygens_on_Hf": 0.57}}, "Si_O_Si_bridges": 42, "oxygens_on_one_Si": 12, "O_O_bonds": 0}, "structure_from_the_learned_potentials": {"cell_angstrom": [10.5, 10.5, 29.0], "elements": "O Si O O Si O O O Si O O O Si Si O O Si O O Si Si Si O O O O O O O Si Si O O Si O Si Si O Si O O O O O O O Si O O Si O Si O Si O Si O O O Si O O O Si O O Si Si O O O O O O Hf O O Hf O Hf O Hf O O Hf O O O O O O Hf O O Hf Hf O O Hf O Hf O O O O O O Hf Hf Hf O Hf O Hf Hf O Hf O O O O Hf O O O Hf Hf O O Hf O O O Hf O O Hf O O O Hf O O O Gd O Gd Y Y Gd O O O O Y Gd Y O O O O O O O", "tags": "11101001111001111000000001101101110011010000100011111010011010010000101122212222121121212211212111112211211111222112112211221221122212111222122111111111111111111111", "positions_angstrom": [[3.395, 8.166, 15.678], [0.414, 9.815, 11.985], [5.995, 6.194, 9.125], [5.727, 4.44, 7.332], [4.549, 7.247, 11.964], [9.86, 3.636, 5.932], [4.069, 10.345, 7.671], [8.546, 7.322, 10.864], [2.914, 1.201, 11.436], [6.877, 3.754, 9.689], [6.158, 6.87, 11.942], [3.89, 1.062, 5.328], [5.192, 7.603, 6.116], [6.844, 10.385, 9.64], [1.223, 4.329, 9.708], [3.169, 5.806, 9.105], [1.557, 5.808, 9.203], [2.062, 2.992, 5.681], [9.553, 6.292, 6.09], [6.739, 4.906, 8.49], [4.602, 10.347, 6.126], [10.162, 10.208, 6.558], [0.714, 2.523, 7.869], [4.682, 3.587, 5.244], [3.867, 2.398, 7.587], [9.863, 0.188, 12.828], [4.205, 1.095, 12.39], [0.279, 1.008, 5.761], [8.904, 2.352, 9.081], [9.822, 7.818, 9.996], [3.622, 2.554, 5.967], [0.677, 6.79, 10.286], [3.47, 0.114, 14.715], [7.244, 8.046, 11.578], [6.201, 0.14, 6.293], [4.479, 6.776, 8.96], [4.779, 8.273, 14.757], [1.849, 0.048, 11.792], [4.22, 1.172, 8.613], [3.256, 1.067, 9.861], [7.399, 4.626, 5.356], [4.439, 8.884, 5.418], [8.222, 4.952, 7.803], [5.248, 6.187, 5.322], [5.746, 0.959, 9.102], [1.017, 6.368, 7.798], [5.783, 4.693, 5.74], [9.318, 7.638, 8.426], [5.418, 6.81, 15.118], [1.068, 3.298, 10.962], [4.447, 8.4, 13.137], [4.189, 1.374, 14.029], [0.681, 8.39, 12.757], [8.778, 4.847, 6.257], [6.488, 9.137, 10.6], [7.301, 9.563, 6.796], [8.658, 9.953, 6.017], [2.441, 2.754, 11.606], [3.583, 6.049, 12.536], [10.303, 7.266, 7.182], [7.562, 0.968, 10.663], [10.142, 0.188, 8.112], [4.367, 7.405, 7.487], [7.9, 2.625, 10.352], [7.586, 9.566, 8.399], [0.325, 8.695, 6.528], [10.347, 1.604, 8.88], [0.586, 2.57, 6.253], [0.469, 1.877, 10.357], [6.732, 8.081, 6.394], [10.302, 9.284, 10.502], [4.222, 7.628, 10.382], [8.829, 9.431, 21.741], [5.329, 6.709, 21.94], [1.83, 8.183, 23.326], [6.455, 8.331, 18.207], [3.571, 1.787, 23.75], [0.076, 0.346, 22.22], [5.322, 4.179, 21.744], [0.076, 5.595, 22.227], [6.999, 5.435, 20.166], [5.331, 8.182, 23.331], [1.592, 1.311, 15.933], [3.513, 5.44, 20.15], [7.077, 0.345, 22.227], [3.616, 8.215, 18.942], [7.075, 1.784, 23.755], [8.584, 0.302, 17.564], [0.079, 9.478, 23.693], [1.827, 6.708, 21.938], [8.921, 5.68, 17.973], [8.597, 4.359, 19.491], [1.826, 1.459, 21.934], [8.207, 7.75, 16.144], [8.823, 2.931, 23.331], [0.181, 6.657, 18.368], [3.572, 0.115, 20.099], [4.219, 2.594, 16.833], [8.886, 0.644, 19.492], [3.009, 5.232, 15.768], [1.824, 2.93, 23.328], [7.082, 9.478, 23.704], [6.455, 4.433, 15.484], [1.854, 2.869, 18.09], [3.579, 7.038, 23.75], [5.271, 0.371, 18.006], [3.875, 2.98, 19.682], [5.278, 4.509, 19.519], [1.871, 9.25, 19.575], [2.162, 3.23, 16.002], [0.076, 1.784, 23.751], [3.577, 5.595, 22.225], [8.828, 6.709, 21.939], [3.55, 1.486, 18.362], [2.036, 4.162, 19.63], [8.826, 1.462, 21.938], [2.113, 9.83, 16.028], [9.938, 6.17, 13.874], [3.581, 9.481, 23.702], [0.08, 7.036, 23.754], [9.183, 2.528, 19.208], [5.334, 9.465, 19.443], [5.334, 9.429, 21.745], [5.327, 1.458, 21.941], [0.307, 9.59, 15.423], [8.83, 8.182, 23.328], [7.076, 5.594, 22.228], [0.084, 5.108, 19.958], [1.437, 7.911, 17.329], [3.576, 0.345, 22.224], [7.067, 4.227, 23.705], [1.833, 9.43, 21.741], [2.194, 10.448, 17.965], [5.323, 2.933, 23.33], [7.033, 0.14, 20.114], [0.348, 7.93, 19.766], [3.253, 6.771, 17.268], [8.818, 4.181, 21.747], [7.081, 7.035, 23.756], [1.824, 4.18, 21.744], [7.271, 9.404, 16.635], [0.069, 4.227, 23.701], [3.572, 4.23, 23.702], [0.223, 0.158, 20.068], [9.374, 8.38, 14.297], [5.754, 9.367, 15.376], [1.162, 6.287, 12.647], [9.903, 1.14, 15.749], [7.68, 0.812, 13.204], [6.394, 2.5, 16.349], [8.271, 2.995, 11.877], [8.343, 2.344, 14.782], [7.725, 8.874, 12.847], [1.84, 5.54, 18.13], [4.606, 4.882, 14.368], [9.322, 4.034, 13.749], [6.881, 6.099, 16.904], [3.449, 2.844, 14.321], [0.378, 4.193, 12.115], [6.809, 3.714, 18.33], [5.766, 1.57, 14.366], [0.351, 3.479, 15.226], [4.92, 5.775, 17.947], [8.259, 10.252, 15.046]]}, "structure_after_r2SCAN": {"cell_angstrom": [10.5, 10.5, 29.0], "elements": "O Si O O Si O O O Si O O O Si Si O O Si O O Si Si Si O O O O O O O Si Si O O Si O Si Si O Si O O O O O O O Si O O Si O Si O Si O Si O O O Si O O O Si O O Si Si O O O O O O Hf O O Hf O Hf O Hf O O Hf O O O O O O Hf O O Hf Hf O O Hf O Hf O O O O O O Hf Hf Hf O Hf O Hf Hf O Hf O O O O Hf O O O Hf Hf O O Hf O O O Hf O O Hf O O O Hf O O O Gd O Gd Y Y Gd O O O O Y Gd Y O O O O O O O", "tags": "11101001111001111000000001101101110011010000100011111010011010010000101122212222121121212211212111112211211111222112112211221221122212111222122111111111111111111111", "positions_angstrom": [[3.616, 8.189, 15.486], [0.601, 9.737, 11.897], [6.001, 6.198, 9.105], [5.727, 4.44, 7.332], [4.677, 7.204, 11.892], [9.86, 3.636, 5.932], [4.069, 10.345, 7.671], [8.636, 7.358, 10.869], [2.973, 1.244, 11.374], [6.862, 3.746, 9.668], [6.283, 6.833, 11.853], [3.89, 1.062, 5.328], [5.192, 7.603, 6.116], [6.848, 10.383, 9.634], [1.252, 4.287, 9.668], [3.183, 5.795, 9.096], [1.57, 5.779, 9.19], [2.062, 2.992, 5.681], [9.553, 6.292, 6.09], [6.739, 4.906, 8.49], [4.602, 10.347, 6.126], [10.162, 10.208, 6.558], [0.714, 2.523, 7.869], [4.682, 3.587, 5.244], [3.867, 2.398, 7.587], [10.012, 0.068, 12.732], [4.356, 1.168, 12.178], [0.279, 1.008, 5.761], [8.902, 2.366, 9.029], [9.909, 7.79, 9.978], [3.622, 2.554, 5.967], [0.709, 6.736, 10.269], [3.769, 0.153, 14.513], [7.314, 8.065, 11.538], [6.201, 0.14, 6.293], [4.479, 6.776, 8.96], [5.007, 8.269, 14.598], [1.991, 0.04, 11.758], [4.22, 1.172, 8.613], [3.178, 1.129, 9.782], [7.399, 4.626, 5.356], [4.439, 8.884, 5.418], [8.222, 4.952, 7.803], [5.248, 6.187, 5.322], [5.729, 0.952, 9.133], [1.017, 6.368, 7.798], [5.783, 4.693, 5.74], [9.318, 7.638, 8.426], [5.603, 6.795, 15.002], [1.048, 3.301, 10.952], [4.598, 8.392, 13.005], [4.424, 1.437, 13.816], [0.912, 8.321, 12.65], [8.778, 4.847, 6.257], [6.507, 9.125, 10.574], [7.301, 9.563, 6.796], [8.658, 9.953, 6.017], [2.422, 2.757, 11.598], [3.812, 5.957, 12.474], [10.303, 7.266, 7.182], [7.61, 0.966, 10.611], [10.142, 0.188, 8.112], [4.367, 7.405, 7.487], [7.912, 2.634, 10.311], [7.586, 9.566, 8.399], [0.325, 8.695, 6.528], [10.347, 1.604, 8.88], [0.586, 2.57, 6.253], [0.432, 1.875, 10.369], [6.732, 8.081, 6.394], [10.469, 9.248, 10.42], [4.264, 7.635, 10.354], [9.244, 9.327, 21.393], [5.744, 6.604, 21.592], [2.245, 8.078, 22.978], [6.739, 8.232, 17.997], [3.986, 1.683, 23.402], [0.491, 0.242, 21.872], [5.738, 4.075, 21.395], [0.491, 5.491, 21.878], [7.398, 5.365, 19.831], [5.747, 8.078, 22.982], [1.832, 1.331, 15.624], [3.928, 5.36, 19.823], [7.492, 0.24, 21.879], [4.009, 8.156, 18.666], [7.49, 1.68, 23.407], [8.925, 0.238, 17.364], [0.494, 9.374, 23.345], [2.242, 6.604, 21.59], [9.31, 5.663, 17.701], [9.007, 4.306, 19.174], [2.241, 1.354, 21.586], [8.408, 7.829, 15.992], [9.238, 2.827, 22.983], [0.56, 6.628, 18.146], [3.981, 0.06, 19.755], [4.614, 2.59, 16.518], [9.281, 0.602, 19.246], [3.251, 5.231, 15.493], [2.239, 2.826, 22.979], [7.498, 9.374, 23.355], [7.006, 4.489, 15.124], [2.258, 2.815, 17.8], [3.994, 6.934, 23.402], [5.74, 0.296, 17.678], [4.293, 2.914, 19.345], [5.675, 4.432, 19.208], [2.231, 9.176, 19.215], [2.368, 3.252, 15.755], [0.491, 1.679, 23.403], [3.992, 5.491, 21.877], [9.243, 6.605, 21.591], [3.998, 1.45, 18.022], [2.445, 4.116, 19.313], [9.241, 1.357, 21.589], [2.375, 9.866, 15.76], [10.122, 6.223, 13.93], [3.996, 9.376, 23.353], [0.496, 6.932, 23.406], [9.558, 2.474, 18.863], [5.689, 9.401, 19.2], [5.75, 9.325, 21.397], [5.742, 1.353, 21.593], [0.535, 9.573, 15.292], [9.245, 8.078, 22.979], [7.492, 5.49, 21.88], [0.487, 5.03, 19.647], [1.801, 7.965, 17.219], [3.992, 0.24, 21.876], [7.482, 4.122, 23.356], [2.248, 9.325, 21.392], [2.627, 10.456, 17.643], [5.738, 2.828, 22.981], [7.422, 0.067, 19.8], [0.769, 7.83, 19.587], [3.628, 6.746, 17.026], [9.233, 4.077, 21.398], [7.496, 6.93, 23.407], [2.239, 4.075, 21.396], [7.448, 9.478, 16.504], [0.484, 4.122, 23.352], [3.987, 4.125, 23.353], [0.633, 0.076, 19.717], [9.536, 8.422, 14.167], [5.997, 9.363, 15.169], [1.375, 6.194, 12.757], [10.161, 1.114, 15.585], [7.865, 0.809, 13.071], [6.82, 2.481, 16.104], [8.293, 3.007, 11.826], [8.604, 2.291, 14.65], [7.77, 8.917, 12.791], [2.223, 5.527, 17.858], [4.937, 4.819, 14.212], [9.274, 4.153, 13.76], [7.255, 6.136, 16.717], [3.65, 2.878, 14.106], [0.37, 4.233, 12.073], [7.209, 3.688, 18.018], [6.004, 1.692, 14.073], [0.548, 3.583, 15.108], [5.254, 5.67, 17.628], [8.417, 10.313, 14.938]]}, "run_times": ["melt and quench of 2 cells with the learned potential PET-MAD, 64 runs (164 atoms): 1,919 to 4,267 s each on 4 vCPUs (AMD EPYC, Intel Xeon).", "r²SCAN relaxation in VASP, 128 runs (164 atoms): 941 to 3,904 s each on 16 vCPUs (AMD EPYC, Intel Xeon).", "HSE06 single point in VASP, 4 runs (164 atoms): 1,253 to 2,311 s each on 16 vCPUs (AMD EPYC, Intel Xeon)."]}